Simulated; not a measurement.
{"formula": "AgCdAlTe3", "space_group": "Cm", "property": "point defect", "of": {"defect": "interstitial H"}, "method": {"name": "r²SCAN+rVV10 supercell at one k-point, searched from several starting structures in PBEsol, corrected for its size, and set against HSE06's band edges", "program": "VASP 6.6.1, with our DFT code for the band edges and the permittivity, and pydefect 0.10.1 for the correction", "known_error": "Hydrogen's levels were 0.07 eV from measured ones on average in eight semiconductors; formation energies were 0.5 eV off for Schottky and Frenkel pairs, nearly all in halides, and a like calculation of neutral oxygen vacancies was 0.8 eV off."}, "notes": ["Charges from +1 to −1 were calculated, in a supercell of 48 atoms whose images lie 10.9 Å apart. There, at one mean-value k-point, away from Γ, VASP relaxed twelve defect structures with PBEsol, and then, with r²SCAN+rVV10, the best at each charge that the defect held. A relaxation stops, often at its first step in the second functional, once it is predicted to gain under 4 meV more in the first or 8 meV in the second, and that gain is counted. One that runs out of steps may have up to 50 meV left. The size correction (after Kumagai and Oba) uses a static permittivity of 9.8 to 10.3 by axis.", "H₂ is taken as no richer than at 1000 K and 1 bar, and all else is at 0 K.", "Only its likeliest places were calculated, so a lower one may have been missed. Only the nearest neighbours are listed, so longer bonds may be left out.", "The remaining notes are on the crystal's structure and ground state.", "r²SCAN+rVV10 puts Cu's and Ag's filled d levels too high, so such a compound's gap is typically 0.6 to 1.1 eV too narrow, and can close."], "values": {"host_band_gap_eV": 1.32, "stable_charges": [1, -1], "transition_levels": [{"charges": "+1/-1", "above_valence_band_eV": 0.43, "below_conduction_band_eV": 0.9}], "formation_energy_with_fermi_level_at_valence_band_top_eV": {"+1": 1.21, "-1": 2.06}, "formation_energy_with_fermi_level_in_mid_gap_eV": 1.4, "growth_for_these_energies": {"favours_the_defect": "most", "chemical_potentials_from_elements_at_0_K_eV": {"H": -0.71}, "in_equilibrium_with": ["H₂ gas at 1000 K and 1 bar"]}}, "structure": {"cell": {"a": 14.828, "b": 4.427, "c": 6.434, "beta": 115.74}, "sites": [["Ag", "2a", 0, 0, 0], ["Cd", "2a", 0.3283, 0, 0.3257], ["Al", "2a", 0.6595, 0, 0.6421], ["Te", "2a", 0.1602, 0, 0.8833], ["Te", "2a", 0.5014, 0, 0.2558], ["Te", "2a", 0.8242, 0, 0.5899]], "relaxed_in": "r²SCAN+rVV10", "starting_structure": "a calculated one, made by putting other elements into a structure from the Materials Project or the Crystallography Open Database and relaxing it with the learned potential PET-OMat"}, "ground_state": {"method": "r²SCAN+rVV10", "program": "our DFT code", "energy_above_hull_meV_per_atom": 20, "magnetic_order": "none"}, "notes_on_the_results": {"notes": ["Aligned by the mean electrostatic potential, HSE06's valence-band top lies 0.30 eV below r²SCAN+rVV10's, and its conduction-band bottom 0.12 eV above r²SCAN+rVV10's, whose gap is 0.90 eV with the supercell's settings. These values leave out spin–orbit coupling, which narrows the ground state's gap by 0.07 eV. Unless it is said below, a deep level stays put while those edges move, so its depth changes by that edge's shift.", "The level (+1/−1) takes more than one electron at once (negative U), and there the charge 0 lies 0.34 eV higher by a hydrogen-like estimate.", "At a charge of +1, it has 1 Te at 1.75 Å and 1 Ag at 1.95 Å. At a charge of −1, it has 2 Al at 1.69 to 1.74 Å, and 2 Al atoms have moved 0.7 to 0.8 Å towards it."]}, "run_times": {"this_property": ["Our DFT code, r²SCAN single point, 2 runs (6 atoms): 5 s (48 k-points) and 29 s (192 k-points) on 4 vCPUs.", "Our DFT code, r²SCAN single point with band energies (6 atoms, 135 k-points, bands at 164 k-points): 17 s on 16 vCPUs (Intel Xeon).", "Our DFT code, r²SCAN single point with band energies (6 atoms, 135 k-points, bands at 21 k-points): 22 s on 4 vCPUs (Intel Xeon Platinum 8488C).", "Our DFT code, HSE06 single point with band energies (6 atoms, 72 k-points, bands at 2 k-points): 77 s on 16 vCPUs (AMD EPYC).", "Our DFT code, HSE06 single point (6 atoms, 72 k-points): 59 s on 16 vCPUs (AMD EPYC).", "Our DFT code, r²SCAN single point with band energies (6 atoms, 135 k-points, bands at 4 k-points): 14 s on 4 vCPUs (AMD EPYC).", "Our DFT code, r²SCAN DFPT Γ-point phonons, permittivity and Born charges with their ground state (6 atoms, 135 k-points, further k-points of its own for the field's response): 66 s on 16 vCPUs (AMD EPYC).", "pydefect, finite-size charge corrections, 18 runs: 1 to 5 s each on 4 vCPUs, summing to 49 s.", "Its runs, timed or not, include those on the perfect crystal, and any on an element, but not those behind its hull of competing phases."]}}